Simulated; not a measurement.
{"formula": "CdSnSbP", "space_group": "I2_12_12_1", "property": "Bader charges", "method": {"name": "r²SCAN+rVV10, with Bader's analysis of the density", "program": "our DFT code", "known_error": "In our tests on over 100 crystals, our DFT code's and VASP's mean charges of an element differed by 0.01 e in the median, and by about 0.3 e at most, in perchlorates, where our DFT code's match a calculation with all the electrons."}, "notes": ["A Bader charge is not an oxidation state: in a salt it's usually smaller, and in an alloy it also counts how the atoms share the space.", "Our own script averages the atoms' charges, and gives any maximum of the density on a bond between two like atoms of a non-metal or metalloid to those atoms.", "The values leave out spin–orbit coupling."], "caution": "The crystal's structure or ground state is in some doubt; see the notes after the results.", "values": {"mean_charges_e": {"Cd": 0.5, "Sn": 0.7, "Sb": -0.37, "P": -0.83}, "mean_basin_volumes_Å3": {"Cd": 23.8, "Sn": 26.4, "Sb": 37.9, "P": 29.8}}, "structure": {"cell": {"a": 6.127, "b": 6.263, "c": 12.296}, "sites": [["Cd", "4c", 0, 0.25, 0.1033], ["Sn", "4c", 0, 0.25, 0.6174], ["Sb", "4a", 0.2354, 0, 0.25], ["P", "4b", 0.25, 0.516, 0]], "relaxed_in": "r²SCAN+rVV10", "starting_structure": "a calculated one from the Open Quantum Materials Database"}, "ground_state": {"method": "r²SCAN+rVV10", "program": "our DFT code", "energy_above_hull_meV_per_atom": 44, "magnetic_order": "none"}, "notes_on_the_results": {"notes": ["The remaining notes are on the crystal's structure and ground state.", "In r²SCAN+rVV10, a gap as narrow as this crystal's is often half the real one, or less."]}, "run_times": {"this_property": ["Our DFT code, r²SCAN+rVV10 single point with Bader charges (8 atoms, 432 k-points): 20 s on 16 vCPUs (AMD EPYC)."]}}